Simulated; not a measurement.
{"formula": "C14H14CdN6O3S2", "space_group": "C2/c", "property": "band gap under pressure", "method": {"name": "r²SCAN+rVV10, from cells of slightly less and more volume with the shape and atoms relaxed, at 0 K", "program": "dft", "known_error": "In our tests of r²SCAN on nine mostly stiff crystals without moments, the gap's dE/d ln V was on average 1.0 eV from the measured one and its dE/dP 7 meV per GPa, though a soft crystal's error per GPa can be many times that."}, "notes": ["Its molecules, chains or layers are only weakly bound to one another, so the modulus, and any slope per GPa, is rough.", "The remaining notes are on the crystal's structure and ground state.", "The gap in r²SCAN+rVV10 is typically 20 to 30% too narrow, by our tests."], "structure": {"cell": {"a": 23.991, "b": 9.787, "c": 7.382, "beta": 94.31}, "sites": [["Cd", "4c", 0.25, 0.25, 0], ["C", "8f", 0.0548, 0.1322, 0.3857], ["C", "8f", 0.0738, 0.3736, 0.3104], ["C", "8f", 0.0898, 0.2371, 0.3022], ["C", "8f", 0.1064, 0.4725, 0.236], ["C", "8f", 0.1382, 0.2061, 0.2181], ["C", "8f", 0.154, 0.4327, 0.1554], ["C", "8f", 0.2156, 0.0742, 0.6163], ["O", "4e", 0, 0.6496, 0.25], ["O", "8f", 0.0142, 0.1692, 0.4693], ["N", "8f", 0.0673, 0, 0.3702], ["N", "8f", 0.1696, 0.3015, 0.1461], ["N", "8f", 0.2398, 0.0204, 0.0642], ["H", "8f", 0.0062, 0.2901, 0.6488], ["H", "8f", 0.0363, 0.4018, 0.3745], ["H", "8f", 0.0409, 0.0679, 0.9252], ["H", "8f", 0.094, 0.4213, 0.74], ["H", "8f", 0.0985, 0.0351, 0.7982], ["H", "8f", 0.1534, 0.1023, 0.2086], ["H", "8f", 0.181, 0.4939, 0.5956], ["S", "8f", 0.1809, 0.204, 0.6897]], "relaxed_in": "r²SCAN+rVV10", "starting_structure": "a measured one from the Crystallography Open Database"}, "values": {"gap_slope_with_pressure_meV_per_GPa": -87.3, "gap_slope_with_log_volume_eV": 1.35, "least_direct_gap_slope_with_log_volume_eV": 1.35, "hydrostatic_bulk_modulus_GPa": 15.4}, "ground_state": {"method": "r²SCAN+rVV10", "program": "dft", "energy_above_hull_meV_per_atom": 192, "band_gap_eV": 3.15, "magnetic_order": "none"}, "notes_on_the_results": {"notes": ["With 2% less and more volume (steps of 0.02 in ln V), and the shape and atoms relaxed, the pressure changes by +0.33 and −0.28 GPa, which is a bulk modulus of 15.4 GPa. Each 1% of volume changes a by 0.32%, b by 0.33% and c by 0.30%, and the angles too.", "The r²SCAN+rVV10 gap changes by −29 meV when squeezed and by +25 meV when stretched, so dE/d ln V is 1.35 eV and dE/dP is −87.3 meV per GPa.", "The gap stays direct, so the least direct gap has nearly the same slope.", "The remaining notes are on the crystal's structure and ground state.", "Its volume ends 5% smaller than in the measured structure from which it began. The calculation leaves out thermal and zero-point expansion."]}, "run_times": {"this_property": ["r²SCAN+rVV10 relaxation in a fixed cell, 9 runs (80 atoms, 48 k-points): from 37 s (1 step) to 1.9 min (8 steps) on 16 vCPUs, summing to 12 min.", "r²SCAN+rVV10 single point with band energies, 3 runs (80 atoms, 15 k-points): from 15 s (bands at 31 k-points) to 16 s (bands at 30 k-points) on 16 vCPUs (AMD EPYC), summing to 46 s.", "Together these used 3.3 vCPU-hours."]}}